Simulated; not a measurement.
{"subject": "Diffusion of Mo in place of Si, with one Si vacancy, along the (211) twin boundary of WSi2 (C11b)", "series": ["Vacancies, alone or with a guest, diffusing along the (211) twin boundary of WSi2 (C11b), in which the moving element changes", "Diffusion of Mo in place of Si, with one Si vacancy, along grain boundaries of WSi2 (C11b), in which the boundary changes"], "method": "Plane-wave PAW r²SCAN, at a cutoff of 450 eV, with no spin–orbit coupling, zero-point energy, tunnelling or entropy. The periodic cell has 162 sites and one defect, 8.4 Å from its images. Its size is fixed, as are the atoms at its second boundary, 12.9 Å away. The perfect crystal's cell has 81 sites, and meshes that are about as dense. The perfect crystal's lowest form was also relaxed in r²SCAN in a cell of 432 sites. That changes its lowest energy by -0.22 eV in r²SCAN, -0.19 eV in PBEsol and -0.19 eV in RPBE, and the segregation energies count from there. The perfect crystal's barriers are still the smaller cell's. A learned potential proposed the defect's forms and the hops between them, some of several atoms at once, within about 4.5 Å of the boundary. An optimiser of ours then relaxed on r²SCAN's forces the forms that might be lowest, and the forms and saddles of the lowest routes, aiming at 0.03 eV/Å, on 4 k-points and with a Gaussian smearing of 0.25 eV. Those runs had no spin. It passed by those of the host's hops that the potential, corrected by the case's DFT results, put about 0.3 eV or more under their route's top. Hops in which atoms pass from site to site in a ring round the cell, or that take an antisite about half its width from the rest of the defect, were left out. Each relaxed hop was traced from end to end, in steps that move no atom by more than about 1 Å, so a short one may have no points but its ends and its top. No frequencies were calculated. Each energy is a single point on 27 k-points, with a search for lower electronic states, extrapolated from a smearing of 0.15 eV. There the program solves a few k-points and interpolates to the rest, and the search's trials take a coarser mesh. The other methods are such single points on r²SCAN's deciding structures, on 27 k-points, scaled to their own volume of WSi2: PBEsol (330 eV, lengths × 0.9988) and RPBE (330 eV, lengths × 1.011). Lengths, charges and moments are r²SCAN's. A route is a chain of hops that carries Mo on without end, at least partly along the named direction, and its migration barrier is its highest point over that defect's lowest form. A guest and its vacancy or extra atom travel together, within about half the cell's width, so routes on which they part are left out. Of the host's atoms only Si was sent from site to site, so forms and routes with antisites weren't sought, though any that turned up count. They could raise or lower the barrier. Each migration barrier counts from the lowest state in its own cell, so where the boundary binds the mover it can have a higher one than the crystal and still carry more.", "known_errors": "In random cases without a gap, a second search, twice as hard and on another potential, changed the easiest direction's value by 0.03 eV on average (2% of the mean value), and by over 0.1 eV in 4 of 32, and the other direction's by 0.02 eV on average (1% of the mean value), and by over 0.1 eV in 3 of 32. In tests, mostly of metals' grain boundaries, a new search in a cell of about twice the area changed the easiest direction's value by 0.15 eV on average (8% of the mean value), and by over 0.1 eV in 7 of 12, and the other direction's by 0.13 eV on average (6% of the mean value), and by over 0.1 eV in 3 of 11. One ordered boundary or interface at 0 K isn't a real one, which is more disordered and has many routes. In MoSi2 and WSi2 a defect's energy can converge slowly with the cell's size. So a weak binding's sign may differ at a lower coverage. ", "lab_check": "Too few measurements could be compared to pass or fail our migration barriers in conducting compounds. The mean error of r²SCAN was 1.56 eV for 3 loosely measured activation energies of guests in films of TiN (205% of their size, with all of ours too high). Such measurements disagree widely, and a film may have open gaps between its grains.", "clean_boundary": {"method": "r²SCAN", "crystal": "C11b", "disorientation_deg": 42.16, "energy_J_m2": 1.596, "excess_volume_A": 0.22, "work_of_separation_J_m2": 3.33, "roomiest_hole_radius_A": 2.23, "roomiest_hole_radius_in_the_bulk_A": 1.74, "repeat_in_coincidence_cells": 1, "found_by": "A search of 1,173 trials on interatomic potentials, ranked by the learned PET-MAD, varied the grains' slide, the boundary's number of atoms and its repeat, at the crystal's composition. r²SCAN relaxed the lowest candidates, and this is the lowest of those that ended soundly, or the simplest that ties with it."}, "doubts": ["Some of these results are doubtful; see the notes after them."], "structures": {"of": "Mo in place of Si, with one Si vacancy, at the boundary, relaxed in r²SCAN", "cell_A": [[9.3358, 3.9674, 0.0], [-2.8725, 7.9348, 0.0], [0.0, 0.0, 25.8618]], "boundary_at_z_A": 12.93, "symbols": "W W W W W W W W W Si Si Si Si Si Si Si Si Si Si Si Si Si Si Si Si Si Si W W W W W W W W W W W W W W W W W W W W W W W W W W W W W W W W W W W W W W W W W W W W W Si Si Si Si Si Si Si Si Si Si Si Si Si Si Si Si Si Si Si Si Si Si Si Si Si Si Si Si Si Si Si Si Si Si Si Si Si Si Si Si Si Si Si Si Si Si Si Si Si Si Si Si Si Si Si Si Si Si Si Si Si Si Si Si Si Si Si Si Si Si Si Si Si Si Si Si Si Si Si Si Si Si Si Si Si Si Si Si Mo", "lowest_form_A": [[5.83, -1.08, 0.0], [2.89, -0.89, 1.57], [2.89, -0.89, 24.29], [7.98, 2.88, 0.0], [5.04, 3.08, 1.57], [5.04, 3.08, 24.29], [10.14, 6.85, 0.0], [7.2, 7.05, 1.57], [7.2, 7.05, 24.29], [1.05, 0.14, 0.0], [3.85, -2.56, 0.0], [2.86, 1.69, 1.21], [5.04, 0.48, 1.99], [5.04, 0.48, 23.87], [2.86, 1.69, 24.65], [3.21, 4.11, 0.0], [6.0, 1.41, 0.0], [5.01, 5.66, 1.21], [7.2, 4.45, 1.99], [7.2, 4.45, 23.87], [5.01, 5.66, 24.65], [5.36, 8.08, 0.0], [8.16, 5.38, 0.0], [7.16, 9.62, 1.21], [9.35, 8.41, 1.99], [9.35, 8.41, 23.87], [7.16, 9.62, 24.65], [2.14, 3.31, 2.96], [4.31, -0.4, 4.35], [1.44, -0.13, 5.77], [5.75, 0.13, 7.18], [2.87, 0.4, 8.59], [5.04, -3.3, 9.98], [4.27, 0.88, 11.36], [1.34, 1.09, 12.93], [4.27, 0.88, 14.5], [5.04, -3.3, 15.89], [2.87, 0.4, 17.27], [5.75, 0.13, 18.69], [1.44, -0.13, 20.09], [4.31, -0.4, 21.51], [2.14, 3.31, 22.9], [4.3, 7.28, 2.96], [6.46, 3.57, 4.35], [3.6, 3.84, 5.78], [7.9, 4.09, 7.17], [5.03, 4.35, 8.61], [7.21, 0.63, 10.01], [6.48, 4.83, 11.38], [3.5, 5.14, 12.93], [6.48, 4.83, 14.48], [7.2, 0.63, 15.85], [5.03, 4.35, 17.25], [7.9, 4.09, 18.69], [3.6, 3.84, 20.08], [6.46, 3.57, 21.52], [4.3, 7.28, 22.9], [6.45, 11.25, 2.96], [8.62, 7.54, 4.35], [5.75, 7.8, 5.78], [10.06, 8.06, 7.17], [7.18, 8.32, 8.59], [9.35, 4.61, 9.97], [8.62, 8.82, 11.37], [5.69, 9.01, 12.93], [8.62, 8.82, 14.5], [9.35, 4.61, 15.9], [7.18, 8.32, 17.27], [10.05, 8.06, 18.69], [5.75, 7.8, 20.09], [8.62, 7.54, 21.52], [6.45, 11.25, 22.9], [5.06, -2.06, 2.45], [2.13, 0.74, 3.43], [4.32, 2.17, 3.87], [4.31, -2.95, 4.85], [1.45, 2.44, 5.28], [3.59, 1.27, 6.25], [3.6, -1.27, 6.71], [5.75, -2.44, 7.68], [2.88, 2.95, 8.13], [2.86, -2.17, 9.07], [5.05, -0.74, 9.52], [2.13, 2.09, 10.6], [2.14, -0.46, 10.94], [4.31, -1.68, 11.68], [4.31, -1.68, 14.18], [2.14, -0.46, 14.92], [2.13, 2.09, 15.26], [5.04, -0.74, 16.34], [2.86, -2.17, 16.79], [2.88, 2.95, 17.73], [5.75, -2.44, 18.18], [3.6, -1.27, 19.15], [3.59, 1.27, 19.61], [1.45, 2.44, 20.58], [4.31, -2.95, 21.01], [4.32, 2.17, 21.99], [2.13, 0.74, 22.43], [5.06, -2.06, 23.41], [7.22, 1.9, 2.45], [4.29, 4.71, 3.43], [6.47, 6.14, 3.87], [6.46, 1.02, 4.85], [3.6, 6.41, 5.28], [5.74, 5.23, 6.26], [5.75, 2.7, 6.72], [7.9, 1.52, 7.66], [5.04, 6.91, 8.12], [5.01, 1.8, 9.1], [7.21, 3.21, 9.51], [4.28, 6.02, 10.53], [4.22, 3.45, 11.1], [6.46, 2.27, 11.71], [8.34, 3.82, 12.93], [5.54, 6.51, 12.93], [6.46, 2.27, 14.15], [4.22, 3.45, 14.76], [4.28, 6.02, 15.33], [7.21, 3.21, 16.35], [5.01, 1.8, 16.76], [5.03, 6.91, 17.74], [7.9, 1.52, 18.2], [5.75, 2.7, 19.14], [5.74, 5.23, 19.61], [3.6, 6.41, 20.58], [6.46, 1.02, 21.01], [6.47, 6.14, 21.99], [4.29, 4.71, 22.43], [7.22, 1.9, 23.41], [9.37, 5.87, 2.45], [6.44, 8.68, 3.43], [8.63, 10.11, 3.87], [8.61, 4.98, 4.85], [5.76, 10.37, 5.28], [7.9, 9.2, 6.24], [7.91, 6.66, 6.71], [10.05, 5.49, 7.68], [7.19, 10.88, 8.1], [7.18, 5.75, 9.08], [9.38, 7.19, 9.52], [6.45, 9.99, 10.5], [6.48, 7.44, 10.94], [8.66, 6.24, 11.71], [10.53, 7.76, 12.93], [7.65, 10.51, 12.93], [8.66, 6.24, 14.15], [6.48, 7.44, 14.92], [6.45, 9.99, 15.36], [9.38, 7.18, 16.34], [7.18, 5.75, 16.78], [7.19, 10.88, 17.76], [10.05, 5.49, 18.19], [7.91, 6.66, 19.15], [7.9, 9.2, 19.62], [5.75, 10.37, 20.59], [8.61, 4.98, 21.02], [8.63, 10.11, 22.0], [6.44, 8.68, 22.43], [9.37, 5.87, 23.41], [6.15, -0.12, 12.93]], "top_of_the_easiest_route_A": [[5.83, -1.08, 0.0], [2.89, -0.89, 1.57], [2.89, -0.89, 24.29], [7.98, 2.88, 0.0], [5.04, 3.08, 1.57], [5.04, 3.08, 24.29], [10.14, 6.85, 0.0], [7.2, 7.05, 1.57], [7.2, 7.05, 24.29], [1.05, 0.14, 0.0], [3.85, -2.56, 0.0], [2.86, 1.69, 1.21], [5.04, 0.48, 1.99], [5.04, 0.48, 23.87], [2.86, 1.69, 24.65], [3.21, 4.11, 0.0], [6.0, 1.41, 0.0], [5.01, 5.66, 1.21], [7.2, 4.45, 1.99], [7.2, 4.45, 23.87], [5.01, 5.66, 24.65], [5.36, 8.08, 0.0], [8.16, 5.38, 0.0], [7.16, 9.62, 1.21], [9.35, 8.41, 1.99], [9.35, 8.41, 23.87], [7.16, 9.62, 24.65], [2.15, 3.32, 2.95], [4.32, -0.4, 4.34], [1.45, -0.12, 5.76], [5.77, 0.14, 7.14], [2.89, 0.41, 8.57], [5.07, -3.3, 9.92], [4.32, 0.89, 11.34], [1.34, 1.01, 12.94], [4.29, 0.93, 14.45], [5.01, -3.35, 15.91], [2.85, 0.38, 17.28], [5.72, 0.12, 18.68], [1.43, -0.14, 20.11], [4.3, -0.4, 21.52], [2.14, 3.31, 22.91], [4.31, 7.28, 2.95], [6.48, 3.57, 4.34], [3.61, 3.84, 5.76], [7.92, 4.1, 7.16], [5.05, 4.37, 8.58], [7.23, 0.66, 9.95], [6.49, 4.86, 11.36], [3.58, 5.06, 12.86], [6.46, 4.83, 14.46], [7.13, 0.67, 15.9], [5.0, 4.35, 17.27], [7.88, 4.08, 18.72], [3.58, 3.83, 20.09], [6.45, 3.56, 21.52], [4.29, 7.28, 22.9], [6.46, 11.25, 2.95], [8.63, 7.54, 4.34], [5.76, 7.81, 5.76], [10.06, 8.07, 7.15], [7.21, 8.33, 8.58], [9.37, 4.63, 9.98], [8.61, 8.88, 11.37], [5.65, 9.01, 12.94], [6.36, 7.35, 15.1], [9.35, 4.58, 15.92], [7.18, 8.33, 17.39], [10.04, 8.05, 18.72], [5.73, 7.79, 20.1], [8.61, 7.53, 21.54], [6.45, 11.24, 22.91], [5.07, -2.06, 2.44], [2.14, 0.75, 3.42], [4.32, 2.18, 3.86], [4.32, -2.95, 4.84], [1.46, 2.44, 5.27], [3.6, 1.27, 6.23], [3.61, -1.26, 6.7], [5.76, -2.44, 7.65], [2.9, 2.95, 8.09], [2.89, -2.16, 9.07], [5.08, -0.73, 9.47], [2.13, 2.08, 10.53], [2.17, -0.48, 10.96], [6.49, 2.26, 11.7], [3.15, 2.61, 12.88], [4.08, -2.63, 13.69], [2.25, -0.53, 14.89], [2.08, 2.06, 15.3], [4.95, -0.78, 16.21], [2.84, -2.19, 16.8], [2.85, 2.94, 17.74], [5.71, -2.44, 18.18], [3.58, -1.27, 19.15], [3.57, 1.26, 19.62], [1.44, 2.44, 20.6], [4.3, -2.95, 21.02], [4.31, 2.17, 22.0], [2.13, 0.74, 22.44], [5.06, -2.06, 23.42], [7.22, 1.91, 2.44], [4.29, 4.71, 3.42], [6.48, 6.14, 3.86], [6.47, 1.02, 4.83], [3.61, 6.41, 5.26], [5.76, 5.24, 6.23], [5.77, 2.7, 6.7], [7.92, 1.53, 7.66], [5.06, 6.92, 8.08], [5.04, 1.8, 9.06], [7.23, 3.23, 9.51], [4.3, 6.03, 10.46], [4.32, 3.49, 10.95], [8.32, 3.83, 12.88], [6.06, -0.22, 12.92], [6.48, 2.27, 14.13], [4.28, 3.45, 14.87], [4.15, 5.98, 15.28], [7.18, 3.21, 16.35], [4.96, 1.79, 16.78], [5.0, 6.9, 17.74], [7.87, 1.53, 18.23], [5.72, 2.69, 19.15], [5.72, 5.23, 19.63], [3.58, 6.4, 20.59], [6.44, 1.01, 21.01], [6.46, 6.13, 22.0], [4.28, 4.71, 22.43], [7.21, 1.9, 23.41], [9.38, 5.87, 2.44], [6.45, 8.68, 3.42], [8.63, 10.11, 3.86], [8.62, 4.99, 4.84], [5.77, 10.38, 5.27], [7.91, 9.21, 6.23], [7.92, 6.67, 6.7], [10.07, 5.5, 7.67], [7.21, 10.89, 8.1], [7.21, 5.77, 9.07], [9.4, 7.21, 9.54], [6.48, 9.99, 10.48], [6.49, 7.46, 10.94], [8.71, 6.3, 11.74], [4.41, -1.66, 11.64], [7.63, 10.48, 12.96], [8.67, 6.24, 14.15], [5.47, 6.54, 12.91], [6.38, 10.01, 15.39], [9.33, 7.15, 16.36], [7.23, 5.68, 16.86], [7.18, 10.88, 17.79], [10.05, 5.48, 18.21], [7.9, 6.65, 19.2], [7.9, 9.2, 19.68], [5.74, 10.36, 20.61], [8.61, 4.97, 21.04], [8.62, 10.11, 22.01], [6.43, 8.67, 22.44], [9.37, 5.87, 23.42], [8.4, 8.78, 14.6]]}, "notes_on_the_results": {"doubts": ["For Mo in place of Si, with one Si vacancy, at the boundary: its route along [1-20] passes a form with an atom on another element's site, and such routes weren't sought systematically.", "For Mo in place of Si, with one Si vacancy, at the boundary: its route along [21-5] passes a form with an atom on another element's site, and such routes weren't sought systematically."]}, "run_times": ["search for forms and paths on the learned potential PET-MAD, 2 runs (161 atoms): 58 to 2,268 s each on 16 vCPUs (AMD EPYC, AMD EPYC 9755).", "force constants on the learned potential PET-MAD, from which DFT's optimiser starts, 9 runs (161 atoms): 42 to 509 s each on 8 vCPUs (AMD EPYC, AMD EPYC 9755, Intel Xeon).", "r²SCAN relaxations of forms, paths and saddles in the DFT code, 10 runs (161 atoms): 11 to 151 s each on one H100.", "search for forms and paths on the learned potential PET-MAD, 11 runs (80 to 161 atoms): 2 to 184 s each on 8 vCPUs (AMD EPYC, AMD EPYC 9755, Intel Xeon).", "r²SCAN single point, with a search for lower electronic states, in the DFT code, 10 runs (161 to 432 atoms): 30 to 112 s each on one H100.", "PBEsol stresses of the perfect crystal, for its lattice, in the DFT code (3 atoms): 22 s on 16 vCPUs (AMD EPYC).", "PBEsol single point, with a search for lower electronic states, in the DFT code, 5 runs (161 to 432 atoms): 17 to 29 s each on one H100.", "RPBE stresses of the perfect crystal, for its lattice, in the DFT code (3 atoms): 25 s on 16 vCPUs (AMD EPYC).", "RPBE single point, with a search for lower electronic states, in the DFT code, 6 runs (161 to 432 atoms): 17 to 31 s each on one H100.", "PBEsol single point, with a search for lower electronic states, in the DFT code (162 atoms): 15 s on one H200.", "r²SCAN relaxations of forms, paths and saddles in the DFT code, 3 runs (80 atoms): 251 to 890 s each on 8 vCPUs (AMD EPYC 9755, Intel Xeon 6975P-C).", "r²SCAN single point, with a search for lower electronic states, in the DFT code, 6 runs (80 to 81 atoms): 262 to 525 s each on 8 vCPUs (AMD EPYC, AMD EPYC 9755).", "PBEsol single point, with a search for lower electronic states, in the DFT code, 4 runs (80 to 81 atoms): 87 to 217 s each on 8 vCPUs (AMD EPYC, AMD EPYC 9755).", "RPBE single point, with a search for lower electronic states, in the DFT code, 4 runs (80 to 81 atoms): 117 to 176 s each on 8 vCPUs (AMD EPYC, AMD EPYC 9755).", "r²SCAN relaxation (80 atoms): 99 s on 8 vCPUs (AMD EPYC 9755).", "r²SCAN relaxation (431 atoms): 18 s on one H100."]}